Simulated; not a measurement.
{"property": "binding of a point defect to a dislocation", "host": "Si", "host_structure": "diamond-cubic", "dislocation": "perfect screw dislocation", "burgers_vector": "1/2⟨110⟩, 3.85 Å long", "line": "⟨110⟩", "form": "glide set, reconstructed with a double period, which in r²SCAN lies 0.08 eV/Å above the lowest form found", "defect": "Sn in place of Si", "series": ["Substitutes for Si, and its vacancy, at the perfect screw dislocation (glide set) in Si, by defect", "Sn in place of Si at the dislocations of Si, by dislocation", "Substitutional Sn at the perfect screw dislocation (glide set) in diamond-cubic elements, by host"], "definition": "The defect's energy in the perfect crystal less that at its best place found at the core, each over the same cell without it, so that a positive value means attraction. The defect is defined by the atoms added and removed, and may take any shape. The main value has the Fermi level at the middle of each method's own gap, and on each side the charge that HSE06 makes stable there, among those found. The cores' own bands keep their filling.", "cell": "A periodic cell of 576 atoms, 15.4 Å long along the line, has two straight dislocations of opposite sign. Each lies 19 Å from the nearest other, and the cell was strained to cancel its mean stress, except along the line. They were begun undissociated, and the cell is too small for widely split partials. One dislocation takes the defect.", "method": "Plane-wave PAW DFT in our DFT code, at 0 K, with no vibrations or spin–orbit coupling. Every run has a cutoff of 330 eV (the middle of its fade, and below the program's default for many elements) and Gaussian smearing of 0.01 eV. r²SCAN relaxed the structures, at its own lattice. The values in HSE06 and a dielectric-dependent r²SCAN hybrid (8.5% exact exchange, which is 1/ε∞ in r²SCAN) are single points on those. Each supercell's energy follows our DFT code's search for lower electronic states, magnetic ones included. The reference is a perfect supercell of 576 atoms with the same length along the line. Forces are under 0.02 eV/Å, at the k-point (¼, ¼, ¼). Charged cells have Kumagai and Oba's correction, with r²SCAN's static permittivity (a mean of 11.7), and the two cells are aligned by the potential at the atoms farthest from the cores. A charge counts only where our own test finds its carriers bound to the defect, and not spread through the cell or along a core. A carrier that only a hybrid's own relaxation would trap is missed.", "search": "At the core the learned potential PET-MAD made 63 relaxations, from unlike sites and from random leaps. At each charge of the main search another learned potential relaxed 43 starts. DFT relaxed 12 structures: the lowest of those and some sites picked for their strain or bonding, and at other charges its own lowest and some with a bond opened. The perfect crystal was searched likewise, with 3 in DFT.", "known_errors": "This kind of calculation missed its small check against measurements. In Si, r²SCAN binds neutral O 44% and neutral B 90% more strongly than measured, and neutral Au 53% more weakly, though measurements average over sites. A weaker check of sites, mostly against images of nitride alloys, passed with 9 of 10: in eight cases in GaN, AlN and diamond (four from one experiment) r²SCAN puts the solute on the observed side of the core, as its size alone would, and in GaN it picks the dislocation that gathers more Al, but not the one that gathers more Mg. Binding energies in other hosts, and the charge levels, are unchecked. In 15 repeats, a cell with 1.8 times the atoms changed r²SCAN's binding by 0.025 eV (3%) on average, and by up to 0.08 eV (20%) for a charged dopant in GaAs. In 5, a longer line changed it by 0.016 eV (1%) on average. In 29 random cases, two searches from different seeds, one twice as wide and neither with exchanges of atoms, gave main values within 0.05 eV in 25. For a vacancy and an interstitial in SiC they differed by 0.6 and 0.7 eV (19 and 66%). In 6 cases the energy at some charge differed by over 0.1 eV, so the other charges and the levels are less sure. On 67 bindings in 14 semiconductors, r²SCAN in VASP differed by 0.024 eV (2%) on average, and at most by 0.18 eV (43%), for Cu in InP. That leaves out five in which VASP ended in another spin state, and those in which it gave no value. In 58 tests of r²SCAN, PBEsol and RPBE on small cells, these settings gave forces within 0.5% of those at 600 eV with the default cores.", "charge": {"at_the_core": 0, "in_the_perfect_crystal": 0}, "binding_energy_eV": {"r²SCAN": 0.31, "HSE06": 0.3, "dielectric-dependent r²SCAN hybrid": 0.31}, "agreement": "All find attraction. They span 0.01 eV, or 3% of their mean size.", "by_charge": {"+2": {"r²SCAN at the core": "leaves holes in a band", "r²SCAN in the perfect crystal": "leaves holes in a band"}, "0": {"r²SCAN at the core": "4 Si at 2.54–2.59 Å, 0.0 μB", "r²SCAN in the perfect crystal": "4 Si at 2.53 Å, 0.0 μB", "binding_eV": {"r²SCAN": 0.31, "HSE06": 0.3}}, "−2": {"r²SCAN at the core": "leaves electrons in a band", "r²SCAN in the perfect crystal": "leaves electrons in a band"}}, "charge_levels": {"about": "Transitions between the charges that count, in eV above the perfect crystal's valence edge, so with no shallow, hydrogen-like ones. HSE06 has only the charges that r²SCAN makes stable in or near its gap, at the core or in the crystal. The core's are given only within the window in which the clean core stays neutral, as judged by the clean array's bands and by opening a bond to trap two carriers.", "r²SCAN": {"crystal's_gap": 0.77, "in_the_perfect_crystal": "none found", "window": [0.21, 0.57], "at_the_core": "none found", "binding_eV_with_the_Fermi_level_at_the_window's_ends": [0.31, 0.31]}, "HSE06": {"crystal's_gap": 1.15, "in_the_perfect_crystal": "none found", "window": [0.22, 0.95], "at_the_core": "none found", "binding_eV_with_the_Fermi_level_at_the_window's_ends": [0.3, 0.3]}}, "by_place": {"about": "r²SCAN's binding at each unlike place that it relaxed, with the charge 0 there and in the perfect crystal.", "columns": ["x from the core's middle (Å)", "y", "the clean site's volume (% over the crystal's)", "nearest atoms", "binding (eV)"], "rows": [[-2.8, -0.3, 4.8, "4 Si at 2.54–2.59 Å", 0.31], [0.6, -2.7, 4.9, "4 Si at 2.54–2.59 Å", 0.31], [0.7, -0.6, 4.7, "4 Si at 2.52–2.68 Å", 0.3], [2.7, 2.7, 2.0, "4 Si at 2.50–2.64 Å", 0.23], [-9.4, -9.8, 0.1, "4 Si at 2.53–2.54 Å", 0.01, "between the dislocations"], [-4.1, 0.4, -3.7, "4 Si at 2.49–2.58 Å", -0.1]]}, "structures_in_r²SCAN": {"about": "Of the main states. Atoms are given in Å from the guest, with z along the line, and at the core y normal to {111}. The crystal's nearest neighbours are 2.36 Å apart. A Löwdin charge depends on its basis, and suits only a comparison of the two places.", "clean_core": {"period_ang": 7.7, "in_7.70_ang_of_line": {"rings_of_3_4_5_or_7_atoms": {"5": 4, "7": 8}, "atoms_without_their_four_usual_neighbours": {}}, "shortest_and_longest_bonds_ang": {"Si–Si": [2.29, 2.52]}, "least_and_greatest_bond_angle_deg": [92, 126]}, "at_the_core": {"ang_from_the_core's_middle": 2.8, "clean_site's_Voronoi_volume_percent_over_the_crystal's": 4.8, "clean_site's_neighbours": {"Si": 4}, "electron's_potential_energy_at_the_clean_site_over_the_far_atoms'_eV": -0.12, "nearest_atoms": "4 Si at 2.54–2.59 Å", "ang_off_its_site": 0.04, "host_atoms_that_moved_over_0.3_bonds": 0, "Lowdin_charge_e": 0.16, "moment_added_to_the_cell_muB": 0.0, "atoms": ["Sn 0.00 0.00 0.00", "Si -1.20 0.84 2.08", "Si -1.37 0.84 -2.01", "Si 2.17 0.95 -1.04", "Si 0.07 -2.49 0.71", "Si 1.25 -3.18 -1.13", "Si 3.62 -0.21 0.37", "Si -0.13 -0.02 -3.75", "Si -1.24 3.16 1.67", "Si -2.18 -3.18 0.53", "Si 2.13 3.24 -0.67", "Si -3.49 -0.04 -1.83", "Si 0.06 -2.35 -3.17", "Si -3.38 -0.03 2.06", "Si -0.14 -0.03 4.03", "Si -1.25 3.18 -2.23", "Si 2.00 0.89 -3.51", "Si 1.01 3.84 1.39"]}, "in_the_perfect_crystal": {"nearest_atoms": "4 Si at 2.53 Å", "ang_off_its_site": 0.0, "host_atoms_that_moved_over_0.3_bonds": 0, "Lowdin_charge_e": 0.17, "moment_added_to_the_cell_muB": 0.0, "relaxation_volume_from_the_cell's_pressure_ang3": 11.8, "atoms": ["Sn 0.00 0.00 0.00", "Si 1.20 -0.85 2.06", "Si 1.20 -0.85 -2.06", "Si -2.39 -0.85 0.00", "Si 0.00 2.53 0.00", "Si 0.00 0.00 3.89", "Si 0.00 0.00 -3.89", "Si -3.38 0.00 1.95", "Si -3.38 0.00 -1.95", "Si -2.25 -3.18 0.00", "Si 2.25 3.18 0.00", "Si 3.38 0.00 1.95", "Si -1.12 3.19 1.95", "Si 3.38 0.00 -1.95", "Si 1.13 -3.18 1.95", "Si -1.12 3.19 -1.95", "Si 1.13 -3.18 -1.95"]}}, "run_times": ["r²SCAN relaxation of the host alone in the dipole's cell, with a search for lower electronic states, in our DFT code (576 atoms): 301 s on 32 vCPUs (AMD EPYC).", "a search of a defect's sites and shapes, with the learned potential PET-MAD, 2 runs (576 atoms): 245 to 304 s each on 16 vCPUs (AMD EPYC).", "r²SCAN relaxation of the defect in the dipole's cell, with a search for lower electronic states, in our DFT code, 12 runs (576 atoms): 384 to 1,140 s each on 32 vCPUs (AMD EPYC, Intel Xeon).", "relaxations with a learned potential, and not DFT, 6 runs (576 atoms): 4 to 9 s each on one shared H100.", "HSE06 single point of the defect in the dipole's cell, with a search for lower electronic states, in our DFT code (576 atoms): 41 s on one H200.", "HSE06 single point of the host alone in the dipole's cell, with a search for lower electronic states, in our DFT code (576 atoms): 44 s on one H200.", "r²SCAN relaxation of carriers that the clean core traps, in the dipole's cell, with a search for lower electronic states, in our DFT code, 2 runs (576 atoms): 362 to 719 s each on 32 vCPUs (AMD EPYC).", "dielectric-dependent r²SCAN hybrid single point of the defect in the dipole's cell, with a search for lower electronic states, in our DFT code (576 atoms): 56 s on one H200.", "dielectric-dependent r²SCAN hybrid single point of the host alone in the dipole's cell, with a search for lower electronic states, in our DFT code (576 atoms): 59 s on one H200.", "r²SCAN relaxation of the host alone in the perfect supercell, with a search for lower electronic states, in our DFT code (576 atoms): 321 s on 32 vCPUs (AMD EPYC).", "r²SCAN relaxation of the defect in the perfect supercell, with a search for lower electronic states, in our DFT code, 3 runs (576 atoms): 305 to 385 s each on 32 vCPUs (AMD EPYC).", "HSE06 single point of the defect in the perfect supercell, with a search for lower electronic states, in our DFT code (576 atoms): 48 s on one H100.", "HSE06 single point of the host alone in the perfect supercell, with a search for lower electronic states, in our DFT code (576 atoms): 47 s on one H100.", "dielectric-dependent r²SCAN hybrid single point of the defect in the perfect supercell, with a search for lower electronic states, in our DFT code (576 atoms): 59 s on one H200.", "dielectric-dependent r²SCAN hybrid single point of the host alone in the perfect supercell, with a search for lower electronic states, in our DFT code (576 atoms): 56 s on one H200."]}